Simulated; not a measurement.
{"formula": "K4CrBr6", "space_group": "C2/c", "property": "Bader charges", "method": {"name": "r²SCAN+U+rVV10 (U = 1 eV on Cr), with Bader's analysis of the density", "program": "our DFT code", "known_error": "In our tests on over 100 crystals, our DFT code's and VASP's mean charges of an element differed by 0.01 e in the median, and by about 0.3 e at most, in perchlorates, where our DFT code's match a calculation with all the electrons."}, "notes": ["Sites are numbered by element in the order of the structure's list, and are given only where an element's atoms differ by 0.05 e or more.", "A Bader charge is not an oxidation state: in a salt it's usually smaller, and in an alloy it also counts how the atoms share the space.", "Our own script averages the atoms' charges, and gives any maximum of the density on a bond between two like atoms of a non-metal or metalloid to those atoms.", "The remaining notes are on the crystal's structure and ground state.", "In our tests on five chlorides and bromides, the gap in r²SCAN with a U was up to 1.5 eV too narrow.", "r²SCAN+U+rVV10 can choose the wrong magnetic order, or give one to a crystal that really has none.", "With a U, an order of the d orbitals can distort a crystal far more than it really does."], "caution": "The crystal's structure or ground state is in some doubt; see the notes after the results.", "structure": {"cell": {"a": 12.34, "b": 12.347, "c": 9.127, "beta": 90.81}, "sites": [["K", "4e", 0, 0.2259, 0.25], ["K", "4e", 0, 0.6323, 0.25], ["K", "8f", 0.2013, 0.0647, 0.6288], ["Cr", "4c", 0.25, 0.25, 0], ["Br", "8f", 0.0792, 0.1335, 0.9372], ["Br", "8f", 0.1252, 0.4104, 0.0679], ["Br", "8f", 0.246, 0.1755, 0.3055]], "relaxed_in": "r²SCAN+U+rVV10 (U = 1 eV on Cr)", "starting_structure": "a guess, made by putting other elements into another crystal's structure, and relaxing or resizing it with learned potentials"}, "values": {"mean_charges_e": {"K": 0.85, "Cr": 1.27, "Br": -0.78}, "charges_of_unlike_sites_e": {"Br1": -0.76, "Br2": -0.76, "Br3": -0.82}, "mean_basin_volumes_Å3": {"K": 21.7, "Cr": 12.7, "Br": 40.3}}, "ground_state": {"method": "r²SCAN+U+rVV10", "program": "our DFT code", "energy_above_hull_meV_per_atom": 3, "magnetic_order": "ferromagnetic", "kind_of_order_is_decided_in_this_method": false}, "notes_on_the_results": {"notes": ["The remaining notes are on the crystal's structure and ground state.", "The crystal's relaxation began in space group R-3c with 22 atoms in the primitive cell, and didn't keep that symmetry.", "The magnetic order is undecided, since the lowest states are too close to rank with confidence. The spins lie 7.6 Å or more apart and hardly couple, so they would be paramagnetic at all but the lowest temperatures.", "The gap depends on the order: in r²SCAN+U+rVV10 and on the same k-points, another state, with opposed spins and no net moment, has a gap that is 0.05 eV wider."]}, "run_times": {"this_property": ["Our DFT code, r²SCAN+U+rVV10 single point with Bader charges (22 atoms, 64 k-points, spin-polarised): 91 s on 16 vCPUs (Intel Xeon)."]}}